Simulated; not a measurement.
{"formula": "Co4NiPt4", "space_group": "I4/mmm", "property": "magnetic ground state among collinear orders", "method": {"name": "r²SCAN", "program": "dft", "known_error": "On metals of V to Ni other than oxides and halides in our tests, it told rightly whether a magnet has a net moment or is an antiferromagnet in 82 of 96, made strong magnets' net moments 14% too large on average, and gave moments to 13 of 22 that have no magnetic order. Its competing phases and elements may have used any of our builds. Put on one zero, their energies agreed within 0.13 meV per atom in nine of ten, but about one magnetic run in fifty ended in another state."}, "notes": ["The moments are spins alone, and a site's is that within a sphere whose radius is about 0.4 of its atom's shortest bond.", "The values with spin–orbit coupling rest on a further run, with no atom moved and the spins started along c. All the others leave it out.", "Moments that are too large can reverse the polarisation's sign, as they do in iron.", "r²SCAN puts the magnetic metals Cr, Fe and Co too low in energy beside many of their compounds, so one that has been made can seem unstable, most of all where that element is among its competing phases.", "In our tests r²SCAN made most magnetic metals' net moments too large, a few by over half. A weak moment can be several times too large, and even a large one may not be real."], "caution": "Some of these results are doubtful; see the notes after them.", "values": {"magnetic_order": "ferromagnetic", "kind_of_order_is_decided_in_this_method": true, "net_moment_μB_per_formula_unit": 10.24, "magnetisation_T": 1.02, "site_moments_μB": {"Co": 2.13, "Ni": 0.87, "Pt": 0.37}, "spin_polarisation_at_fermi_level_percent": -50, "with_spin_orbit": {"sizes_of_spin_moments_μB": {"Co": 2.13, "Ni": 0.87, "Pt": 0.37}, "net_spin_moment_μB_per_formula_unit": 10.23}, "without_it_on_the_same_k_points": {"sizes_of_spin_moments_μB": {"Co": 2.14, "Ni": 0.89, "Pt": 0.38}, "net_spin_moment_μB_per_formula_unit": 10.33}, "list_of_orders": [{"order": "parallel spins", "energy_meV_per_magnetic_atom": 0}, {"order": "spins opposed in none of the Co–Co pairs at 2.41 Å, none at 2.50 Å and half at 3.95 Å (no moment on Ni)", "energy_meV_per_magnetic_atom": 44}, {"order": "spins opposed in none of the Co–Co pairs at 2.41 Å, none at 2.50 Å, half of the Co–Ni pairs at 2.79 Å and all of the Co–Co pairs at 3.95 Å (0.3 μB on Ni)", "energy_meV_per_magnetic_atom": 47}, {"order": "spins opposed in all of the Co–Co pairs at 2.41 Å, half at 2.50 Å, none of the Co–Ni pairs at 2.79 Å and none of the Co–Co pairs at 3.95 Å", "energy_meV_per_magnetic_atom": 226}]}, "structure": {"cell": {"a": 7.989, "c": 3.67}, "sites": [["Co", "8i", 0.3494, 0, 0], ["Ni", "2a", 0, 0, 0], ["Pt", "8h", 0.3338, 0.3338, 0]], "relaxed_in": "r²SCAN", "starting_structure": "a calculated one from the Alexandria database"}, "ground_state": {"method": "r²SCAN", "program": "dft", "energy_above_hull_meV_per_atom": 54}, "notes_on_the_results": {"notes": ["By their coarse meshes of k-points, the list's energies can be several meV off.", "The polarisation is averaged over about 0.1 eV, and is negative since it favours the minority spin.", "This is the lowest state found from 14 collinear starts. The list's distances and energies, per Co or Ni atom, are from rougher runs with fewer k-points, on the structure relaxed from parallel spins. With the two compared states relaxed and with the full k-points, the best other state (spins opposed in none of the Co–Co pairs at 2.41 Å, none at 2.50 Å, half of Co–Ni at 2.79 Å and half of Co–Co at 3.95 Å) lies 41 meV per Co or Ni atom higher. The list leaves out further states, from +143 up."]}}